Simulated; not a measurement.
{"material": "Cmcm CaAg(010) on Pm-3m NdHg(111)", "family": "joints between two conductors", "design": {"substrate": "NdHg", "film": "CaAg", "fit": 1}, "method": "One abrupt interface between two stoichiometric slabs in vacuum, at 0 K, with the film strained to the substrate. Indices are on the axes of each space group's standard setting. Each crystal was relaxed beforehand in r²SCAN+rVV10 in VASP. The learned potential PET-MAD ranked its faces and endings, and with D3 chose the arrangement, and but for magnetic metals and some other magnets set the film's thinning and inner displacements and each slab's far face, which DFT holds as they are. r²SCAN+rVV10 in our DFT code (PAW, 480 eV, dipole correction) relaxed up to 6 Å on each side of the interface, and the same atoms of each slab alone, for up to three pairs of endings. The values are those of the pair with the highest work of separation less the cost of its two cuts, which is the potential's less what the bare slabs gain in DFT.", "check_against_measurements": {"summary": "The works were compared with published values for 30 pairs. The 6 pairs of solid elements, whose values rest on estimated surface energies, were 0.27 J/m² off (root mean square), but the 24 of a metal on a carbide, nitride or boride, mostly measured as liquid drops and then raised by 28% (the median by which the solid metals' calculated surface energies exceed their liquids' measured surface tensions), were 1.3 J/m² too high on average, and their differences hardly beat predicting none (1.15 against 1.26 J/m²). The work functions of 41 faces, nearly all of elements, were 0.31 eV off, and 0.11 eV too low on average. Works between other compounds, and the distance, are unchecked. About a fifth of the library was added after this comparison: most of its magnets, ordered alloys and semimetals, every crystal of over 24 atoms, and those with Pr, Nd or a noble gas.", "properties": {"work of separation": {"bar": "missed, with an error in a change of 1.18 J/m², against a bar of 0.45 and 1.44 for predicting no change", "least_change_taken_as_resolved": "1.45 J/m²"}, "contact potential": {"bar": "missed, with an error in a change of 0.41 eV, against a bar of 0.30 and 0.82 for predicting no change", "least_change_taken_as_resolved": "0.45 eV"}}}, "warnings": ["The 4f electrons of Nd are held in the core, as for a trivalent atom, by pslibrary's PAW files with an added f projector that was set by agreement with VASP.", "Nothing tests how far the two crystals would react in time, or whether this interface could be grown. Other faces, endings or oxygen contents can give very different values."], "substrate": {"formula": "NdHg", "space_group": "Pm-3m", "lattice_lengths_A": [3.8, 3.8, 3.8], "face": "(111)", "cells_in_the_ending": 1, "outer_planes_before_relaxing": "Hg, Nd at 1.1 Å, Hg at 2.2 Å", "on_the_relaxed_bare_face": "each element's outermost atom lies at a depth of 0.0 Å for Hg and 0.9 Å for Nd", "bare_work_function_eV": 3.72}, "film": {"formula": "CaAg", "space_group": "Cmcm", "lattice_lengths_A": [3.979, 11.276, 4.695], "face": "(010)", "cells_in_the_ending": 1, "outer_planes_before_relaxing": "Ca, Ag at 0.8 Å, Ag at 2.4 Å", "on_the_relaxed_bare_face": "each element's outermost atom lies at a depth of 0.0 Å for Ca and 0.8 Å for Ag", "note": "The lattice lengths are the unstrained crystal's, and the bare levels the strained film's.", "bare_work_function_eV": 2.79}, "fit": "4 cells of CaAg(010) on 3 of NdHg(111), with [201] along [1-21], in 75.0 Å² and 84 atoms; the film is strained by +1.3% and −0.9% in the plane and +0.0% along its normal", "values": {"work_of_separation_J_per_m2": 1.51, "shortest_distance_across_A": 2.83, "contact_potential_eV": -0.93}, "standard_errors": {}, "definitions": {"work_of_separation_J_per_m2": "The energy to part the interface into two relaxed slabs, with the film still strained.", "shortest_distance_across_A": "The shortest distance between an atom of the substrate and one of the film.", "contact_potential_eV": "The film's work function less the substrate's, on the bare faces that join."}, "search": ["the learned potential PET-MAD, with D3's dispersion, relaxed 32 placings of 2 pairs of endings, and has a work of separation of 1.51 J/m² for this one", "NdHg ends, before relaxing and in one cell of its face, in Hg, Nd at 1.1 Å, Hg at 2.2 Å", "CaAg ends, before relaxing and in one cell of its face, in Ca, Ag at 0.8 Å, Ag at 2.4 Å", "the potential has no spin, and was given La in place of Nd"], "other_endings": ["in the same DFT with NdHg ending in Nd, Hg at 1.1 Å, Nd at 2.2 Å, which ranks 0.09 J/m² behind: contact potential +0.11 eV and work of separation 1.40 J/m², with a bare work function of 2.67 eV for NdHg and Ag–Hg nearest across (its joined cell's furthest atom, of Hg, moved 0.74 Å)"], "bonding": "shortest distance across 2.83 Å (Ag–Hg, the film's atom first); contacts within 1.17 times their covalent radii and 0.7 Å of both atoms' shortest: Ag–Hg 4.0 per nm² at 2.83–2.94 Å, Ca–Hg 10.7 per nm² at 2.99–3.44 Å, Ag–Nd 1.3 per nm² at 3.36 Å, Ca–Nd 5.3 per nm² at 3.63–3.81 Å", "structure": {"cell_A": [[0.0, 9.308, 0.0], [-8.061, -4.654, 0.0], [0.0, 0.0, 43.2]], "symbols": "Nd Hg Nd Hg Nd Hg Nd Hg Nd Hg Nd Hg Nd Hg Nd Hg Nd Hg Nd Hg Nd Hg Nd Hg Nd Hg Nd Hg Nd Hg Nd Hg Nd Hg Nd Hg Ca Ag Ag Ca Ca Ag Ag Ca Ca Ag Ag Ca Ca Ag Ag Ca Ca Ag Ag Ca Ca Ag Ag Ca Ca Ag Ag Ca Ca Ag Ag Ca Ca Ag Ag Ca Ca Ag Ag Ca Ca Ag Ag Ca Ca Ag Ag Ca", "substrate_atoms": 36, "positions_from_the_learned_potential_A": [[-5.38, -0.02, 7.31], [-5.38, 3.09, 8.18], [-2.69, 1.54, 9.49], [-5.38, -0.0, 10.56], [-5.38, 3.1, 11.83], [-2.69, 1.55, 12.98], [-5.37, 0.0, 14.08], [-5.47, 3.15, 15.26], [-2.86, 1.64, 16.38], [-5.34, -0.03, 17.94], [-5.62, 3.22, 18.7], [-3.05, 1.69, 19.62], [-0.01, 9.29, 7.31], [-0.01, 3.09, 8.18], [-5.38, 6.2, 9.49], [-0.0, 9.31, 10.56], [-0.0, 3.1, 11.83], [-5.37, -3.1, 12.98], [-0.0, 0.0, 14.08], [-0.0, 3.0, 15.26], [-5.16, 6.33, 16.34], [-8.04, 4.66, 17.22], [-0.02, 2.82, 18.69], [-5.19, 6.31, 19.51], [-2.7, 4.64, 7.31], [-2.7, 7.74, 8.18], [-0.01, 6.2, 9.49], [-2.69, 4.65, 10.56], [-2.69, 7.76, 11.83], [-0.0, 6.21, 12.98], [-2.69, 4.65, 14.08], [-2.57, 7.82, 15.27], [-0.0, 6.01, 16.38], [-2.69, 4.69, 17.93], [-2.32, 7.96, 18.92], [-0.05, 5.81, 19.62], [-5.15, 4.01, 35.89], [-4.14, -2.38, 35.12], [-6.16, -3.55, 33.5], [-3.14, 5.18, 32.74], [-6.16, -3.55, 30.33], [-3.14, 5.18, 29.56], [-7.17, -1.81, 27.91], [-4.15, -2.39, 27.13], [-5.12, 4.05, 24.71], [-4.17, -2.39, 23.87], [-6.1, -3.52, 22.15], [-5.22, -0.42, 21.31], [-1.12, 6.34, 35.89], [-0.11, -0.06, 35.12], [-2.13, -1.22, 33.5], [-7.17, 2.85, 32.74], [-2.13, -1.22, 30.33], [-7.17, 2.85, 29.56], [-3.14, 0.52, 27.91], [-0.12, -0.06, 27.13], [-1.17, 6.32, 24.71], [-0.1, -0.06, 24.13], [-2.23, -1.27, 22.21], [-1.08, 1.56, 21.85], [-3.14, 0.52, 35.89], [-2.13, 3.43, 35.12], [-4.15, 2.27, 33.5], [-1.12, 1.69, 32.74], [-4.15, 2.27, 30.33], [-1.12, 1.69, 29.56], [-5.16, 4.01, 27.91], [-2.13, 3.43, 27.13], [-3.18, 0.5, 24.71], [-2.14, 3.44, 23.98], [-4.2, 2.34, 22.24], [-2.97, 5.0, 21.3], [-7.17, -1.81, 35.89], [-6.16, 1.11, 35.12], [-0.12, 4.6, 33.5], [-5.16, -0.64, 32.74], [-0.12, 4.59, 30.33], [-5.16, -0.64, 29.56], [-1.12, 6.34, 27.91], [-6.16, 1.1, 27.13], [-7.13, -1.79, 24.71], [-6.15, 1.1, 23.98], [-0.08, 4.53, 22.25], [-7.26, 2.96, 21.85]], "relaxed_positions_A": [[-5.38, -0.02, 7.31], [-5.38, 3.09, 8.18], [-2.69, 1.54, 9.49], [-5.38, -0.0, 10.56], [-5.38, 3.1, 11.83], [-2.69, 1.55, 12.98], [-5.37, 0.0, 14.08], [-5.42, 3.14, 15.09], [-2.83, 1.59, 16.22], [-5.37, -0.05, 17.7], [-5.54, 3.13, 18.32], [-3.0, 1.64, 19.4], [-0.01, 9.29, 7.31], [-0.01, 3.09, 8.18], [-5.38, 6.2, 9.49], [-0.0, 9.31, 10.56], [-0.0, 3.1, 11.83], [-5.37, -3.1, 12.98], [0.0, 0.0, 14.08], [-0.03, 3.05, 15.1], [-5.27, 6.3, 16.21], [-8.05, 4.68, 17.19], [-0.09, 2.96, 18.35], [-5.42, 6.2, 19.32], [-2.7, 4.64, 7.31], [-2.7, 7.74, 8.18], [-0.01, 6.2, 9.49], [-2.69, 4.65, 10.56], [-2.69, 7.76, 11.83], [0.0, 6.21, 12.98], [-2.69, 4.65, 14.08], [-2.64, 7.78, 15.19], [-0.02, 6.09, 16.22], [-2.73, 4.73, 17.65], [-2.45, 7.91, 18.6], [-0.09, 5.91, 19.38], [-5.1, 4.03, 35.73], [-4.09, -2.37, 34.96], [-6.11, -3.53, 33.34], [-3.09, 5.2, 32.58], [-6.11, -3.53, 30.17], [-3.09, 5.2, 29.4], [-7.12, -1.79, 27.75], [-4.1, -2.37, 26.97], [-5.05, 4.06, 24.54], [-4.08, -2.35, 23.68], [-6.02, -3.49, 22.06], [-5.21, -0.43, 21.03], [-1.07, 6.36, 35.73], [-0.06, -0.04, 34.96], [-2.08, -1.2, 33.34], [-7.12, 2.87, 32.58], [-2.08, -1.2, 30.17], [-7.12, 2.87, 29.4], [-3.09, 0.54, 27.75], [-0.07, -0.04, 26.97], [-1.11, 6.35, 24.51], [-0.04, -0.03, 23.9], [-2.18, -1.26, 21.95], [-0.98, 1.6, 21.59], [-3.08, 0.54, 35.73], [-2.08, 3.45, 34.96], [-4.09, 2.29, 33.34], [-1.07, 1.7, 32.58], [-4.1, 2.29, 30.17], [-1.07, 1.7, 29.4], [-5.1, 4.03, 27.75], [-2.08, 3.45, 26.97], [-3.11, 0.52, 24.52], [-2.08, 3.47, 23.76], [-4.1, 2.3, 22.04], [-2.98, 5.0, 21.01], [-7.11, -1.79, 35.73], [-6.11, 1.13, 34.96], [-0.06, 4.62, 33.34], [-5.1, -0.62, 32.58], [-0.07, 4.61, 30.17], [-5.1, -0.62, 29.4], [-1.07, 6.36, 27.75], [-6.11, 1.12, 26.97], [-7.08, -1.76, 24.53], [-6.1, 1.12, 23.76], [-0.06, 4.6, 22.02], [-7.15, 3.0, 21.59]], "largest_force_eV_per_A": 0.034}, "run_times": ["structure search with the learned potential PET-MAD and D3 (84 atoms): 113 s on 16 vCPUs (AMD EPYC).", "r²SCAN+rVV10 relaxation of a slab in our DFT code, 4 runs (36 to 84 atoms): 58 to 465 s each on 16 vCPUs (AMD EPYC, Intel Xeon).", "r²SCAN+rVV10 single point of a slab in our DFT code, 4 runs (36 to 84 atoms): 18 to 356 s each on 16 vCPUs (AMD EPYC).", "r²SCAN+rVV10 relaxation of a slab in our DFT code (48 atoms): 133 s on 16 vCPUs (AMD EPYC).", "r²SCAN+rVV10 single point of a slab in our DFT code (48 atoms): 184 s on 16 vCPUs (AMD EPYC)."]}